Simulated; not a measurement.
{"formula": "Si2CN4", "space_group": "Aea2", "property": "a dopant's or impurity's charge states, levels and formation energy", "of": {"defect": "interstitial Pt"}, "series": ["Guests between the atoms in Si2CN4 (Aea2)", "Pt between the atoms in different crystals"], "results": {"r²SCAN": {"method": {"name": "r²SCAN supercell at one k-point, searched from several starting structures in PBEsol, corrected for its size, and set against HSE06's band edges, with the energies of the states that are stable or nearly so from a larger supercell of 168 atoms", "program": "VASP 6.6.1 for the supercells and the alignment of the band edges, and our DFT code for the host's permittivities, gap in HSE06 and competing phases, with our own scripts for the search, the relaxations and the size correction", "known_error": "As it's run here, against 10 measured levels of interstitials (all in Si or Ge), this method was 0.08 eV off on average, or 7% of the gap (18% at worst), where guessing mid-gap is 27% off. Any that it didn't find in the gap (2) count as at its edge. That passed our mark. As it's run here, against 33 measured levels of 4d and 5d metals on a site (21 in Si or Ge), this method was 0.18 eV off on average, or 14% of the gap (35% at worst), and mostly too high, where guessing mid-gap is 26% off. Any that it didn't find in the gap (5) count as at its edge. That passed our mark. The tests of the method as it's run here weren't blind: the calculation, and our rules for which values count, were refined after results on those cases had been seen, though nothing was fitted to them. Formation energies were checked only for 8 interstitial 3d metals in Si, and were 0.43 eV (16%) from measured ones on average, and mostly too low.", "formation_energies": "They are VASP's, all lowered by 0.01 eV, which is our DFT code's difference from it on single points at a charge of 0, each with its own elements. That is because VASP's PAW files here are lighter."}, "values": {"host_band_gap_in_HSE06_eV": 5.77, "stable_charges": [2, 0, -2, -3], "further_charges_may_be_stable": true, "transition_levels": [{"charges": "+2/0", "above_valence_band_eV": 1.75, "below_conduction_band_eV": 4.03}, {"charges": "0/-2", "above_valence_band_eV": 3.62, "below_conduction_band_eV": 2.16}, {"charges": "-2/-3", "above_valence_band_eV": 5.67, "below_conduction_band_eV": 0.1}], "formation_energy_with_fermi_level_at_valence_band_top_eV": {"+3": 0.1, "+2": -0.35, "+1": 1.5, "0": 3.15, "-1": 6.78, "-2": 10.38, "-3": 16.05, "-4": 21.84}, "formation_energy_with_fermi_level_in_mid_gap_eV": 3.15, "growth_for_these_energies": {"favours_the_defect": "most", "chemical_potentials_from_elements_at_0_K_eV": {"Pt": 0.0}, "in_equilibrium_with": ["elemental Pt"]}, "unpaired_electrons": {"+2": 0, "0": 0, "-2": 0, "-3": 1}, "capture_of_a_carrier": {"charge_before": -2, "captures": "hole", "zero_phonon_line_eV": 3.59, "relaxation_energy_eV": 0.82, "mean_phonon_energy_meV": null, "huang_rhys_factor": null, "classical_barrier_to_nonradiative_capture_eV": null, "emission_peak_if_radiative_eV": 2.77, "emission_width_at_300_K_eV": null}}, "bader_charges": {"method": "Bader's partition of r²SCAN's density in our DFT code, on VASP's structures and spins, in units of e. They are usually much smaller than formal charges.", "by_the_cell's_charge": {"+2": {"guest": 0.78, "nearest_neighbours": [{"element": "N", "count": 4, "mean_charge": -1.61, "in_the_perfect_crystal": -1.81}]}, "0": {"guest": 0.17, "nearest_neighbours": [{"element": "Si", "count": 1, "mean_charge": 3.22, "in_the_perfect_crystal": 3.25}, {"element": "C", "count": 2, "mean_charge": 1.62, "in_the_perfect_crystal": 1.94}, {"element": "N", "count": 2, "mean_charge": -1.65, "in_the_perfect_crystal": -1.81}]}, "−2": {"guest": 0.22, "nearest_neighbours": [{"element": "C", "count": 3, "mean_charge": 1.38, "in_the_perfect_crystal": 1.94}, {"element": "N", "count": 1, "mean_charge": -1.79, "in_the_perfect_crystal": -1.81}]}, "−3": {"guest": 0.06, "nearest_neighbours": [{"element": "C", "count": 3, "mean_charge": 1.26, "in_the_perfect_crystal": 1.94}]}}}, "second_code": {"method": "Our DFT code repeated the stable states in r²SCAN as single points on VASP's structures and spins, with its own PAW files and its own energies of the elements. It then searched each for a lower electronic state, with the spin free and the atoms held. The structures, the band edges, any change in a larger supercell and any hydrogen-like estimate are taken from the first calculation, so those aren't checked.", "levels_above_valence_band": {"(+2/0)": {"VASP_eV": 1.75, "dft_eV": 1.77, "difference_as_percent_of_the_gap": 0.5}, "(0/−2)": {"VASP_eV": 3.62, "dft_eV": 3.65, "difference_as_percent_of_the_gap": 0.6}, "(−2/−3)": {"VASP_eV": 5.67, "dft_eV": 5.66, "difference_as_percent_of_the_gap": -0.2}}, "formation_energy_from_the_elements_in_mid_gap": {"VASP_eV": 3.16, "dft_eV": 3.15, "difference_as_percent": -0.4}, "search_by_charge": {"+2": "It found no state more than 0.05 eV lower.", "0": "It found no state more than 0.05 eV lower.", "−2": "It found no state more than 0.05 eV lower.", "−3": "It found no state more than 0.05 eV lower."}}, "g0w0": {"method": "Our DFT code ran G₀W₀ from r²SCAN, without spin–orbit coupling, on the host's own cell, with a k-mesh of 3×3×3, and on the defect's closed shells, with the supercell's 84 sites and one k-point. A closed shell's quasiparticle gives the level with the atoms held, and our own code corrects that for the cell's size, taking its charge as a point. VASP's energy of the relaxation that follows is added where an electron leaves, and subtracted where one arrives. A level that takes several electrons at once is the mean of its steps. These levels weren't converged in the cell's size or checked against measurements, and a d or f level can depend strongly on the functional from which G₀W₀ starts.", "host's_gap_eV": 7.07, "levels": {"(+2/0)": {"r²SCAN's_level_as_percent_of_HSE06's_gap": 30, "G₀W₀'s_level_above_its_valence_band_eV": 2.21, "as_percent_of_its_gap": 31, "steps": [{"from_charge": 2, "to_charge": 1, "G₀W₀'s_level_with_the_atoms_held_eV": 3.2, "r²SCAN's_relaxation_energy_eV": 0.89, "change_in_a_larger_supercell_eV": 0.05}, {"from_charge": 0, "to_charge": 1, "G₀W₀'s_level_with_the_atoms_held_eV": 0.93, "r²SCAN's_relaxation_energy_eV": 1.11, "change_in_a_larger_supercell_eV": 0.03}]}, "(0/−2)": {"r²SCAN's_level_as_percent_of_HSE06's_gap": 63, "G₀W₀'s_level_above_its_valence_band_eV": 4.26, "as_percent_of_its_gap": 60, "steps": [{"from_charge": 0, "to_charge": -1, "G₀W₀'s_level_with_the_atoms_held_eV": 5.86, "r²SCAN's_relaxation_energy_eV": 1.57, "change_in_a_larger_supercell_eV": -0.01}, {"from_charge": -2, "to_charge": -1, "G₀W₀'s_level_with_the_atoms_held_eV": 3.43, "r²SCAN's_relaxation_energy_eV": 0.82, "change_in_a_larger_supercell_eV": -0.01}]}, "(−2/−3)": {"r²SCAN's_level_as_percent_of_HSE06's_gap": 98, "G₀W₀'s_level_above_its_valence_band_eV": 6.36, "as_percent_of_its_gap": 90, "steps": [{"from_charge": -2, "to_charge": -3, "G₀W₀'s_level_with_the_atoms_held_eV": 7.48, "r²SCAN's_relaxation_energy_eV": 1.07, "change_in_a_larger_supercell_eV": -0.05}]}}}}, "HSE06": {"method": {"name": "HSE06 supercell at one k-point, with the atoms relaxed from where r²SCAN left them after a search in PBEsol, and corrected for its size, with r²SCAN's changes of energy in a larger supercell of 168 atoms", "program": "Our DFT code, after the semilocal runs in VASP 6.6.1, with our own scripts for the search, the relaxations and the size correction", "known_error": "As it's run here, against 9 measured levels of interstitials (all in Si or Ge), this method was 0.13 eV off on average, or 12% of the gap (28% at worst), where guessing mid-gap is 26% off. Any that it didn't find in the gap (2) count as at its edge. That missed our pass mark, since it lacked over a fifth of the levels. It gave no value for 1 more. As it's run here, against 33 measured levels of 4d and 5d metals on a site (21 in Si or Ge), this method was 0.12 eV off on average, or 10% of the gap (32% at worst), and mostly too high, where guessing mid-gap is 26% off. Any that it didn't find in the gap (6) count as at its edge. That passed our mark. The tests of the method as it's run here weren't blind: the calculation, and our rules for which values count, were refined after results on those cases had been seen, though nothing was fitted to them."}, "values": {"host_band_gap_eV": 5.78, "stable_charges": [2, 0, -1, -2, -4], "further_charges_may_be_stable": true, "transition_levels": [{"charges": "+2/0", "above_valence_band_eV": 1.82, "below_conduction_band_eV": 3.97}, {"charges": "0/-1", "above_valence_band_eV": 3.77, "below_conduction_band_eV": 2.01}, {"charges": "-1/-2", "above_valence_band_eV": 3.83, "below_conduction_band_eV": 1.95}, {"charges": "-2/-4", "above_valence_band_eV": 5.64, "below_conduction_band_eV": 0.14}], "capture_of_a_carrier": {"charge_before": -1, "captures": "hole", "zero_phonon_line_eV": 3.77, "relaxation_energy_eV": 1.63, "mean_phonon_energy_meV": 86, "huang_rhys_factor": null, "classical_barrier_to_nonradiative_capture_eV": 0.71, "emission_peak_if_radiative_eV": 2.14, "emission_width_at_300_K_eV": 0.91}}}, "DD-RSH-CAM": {"method": {"name": "DD-RSH-CAM supercell at one k-point, with the atoms relaxed from where r²SCAN left them after a search in PBEsol, and corrected for its size, with r²SCAN's changes of energy in a larger supercell of 168 atoms", "program": "Our DFT code, after the semilocal runs in VASP 6.6.1, with our own scripts for the search, the relaxations and the size correction", "known_error": "As it's run here, against 9 measured levels of interstitials (all in Si or Ge), this method was 0.23 eV off on average, or 20% of the gap (54% at worst), and mostly too high, where guessing mid-gap is 26% off. Any that it didn't find in the gap (2) count as at its edge. That missed our pass mark, since it lacked over a fifth of the levels. It gave no value for 1 more. As it's run here, against 31 measured levels of 4d and 5d metals on a site (21 in Si or Ge), this method was 0.17 eV off on average, or 13% of the gap (32% at worst), and mostly too high, where guessing mid-gap is 25% off. Any that it didn't find in the gap (6) count as at its edge. That passed our mark. It gave no value for 2 more. The tests of the method as it's run here weren't blind: the calculation, and our rules for which values count, were refined after results on those cases had been seen, though nothing was fitted to them."}, "values": {"host_band_gap_eV": 7.46, "stable_charges": [3, 2, 1, 0, -1, -2, -3, -4], "further_charges_may_be_stable": true, "transition_levels": [{"charges": "+3/+2", "above_valence_band_eV": 0.18, "below_conduction_band_eV": 7.28}, {"charges": "+2/+1", "above_valence_band_eV": 2.58, "below_conduction_band_eV": 4.88}, {"charges": "+1/0", "above_valence_band_eV": 2.89, "below_conduction_band_eV": 4.57}, {"charges": "0/-1", "above_valence_band_eV": 4.94, "below_conduction_band_eV": 2.51}, {"charges": "-1/-2", "above_valence_band_eV": 5.09, "below_conduction_band_eV": 2.37}, {"charges": "-2/-3", "above_valence_band_eV": 6.65, "below_conduction_band_eV": 0.81}, {"charges": "-3/-4", "above_valence_band_eV": 6.75, "below_conduction_band_eV": 0.7}], "capture_of_a_carrier": {"charge_before": 1, "captures": "electron", "zero_phonon_line_eV": 4.57, "relaxation_energy_eV": 2.14, "mean_phonon_energy_meV": null, "huang_rhys_factor": null, "classical_barrier_to_nonradiative_capture_eV": null, "emission_peak_if_radiative_eV": 2.43, "emission_width_at_300_K_eV": null}}}}, "agreement": "The functionals r²SCAN, HSE06 and DD-RSH-CAM agree that this defect can turn positive (a donor level) or negative (an acceptor level), but not on its charges: in r²SCAN it is stable at a charge of +2, 0, −2 and −3; in HSE06 at +2, 0, −1, −2 and −4; in DD-RSH-CAM at +3, +2, +1, 0, −1, −2, −3 and −4. A level counts here however deep it is, and needn't dope the crystal. Further charges may be stable in each. Of the levels that can be compared, (−2/−3) differs most: r²SCAN and DD-RSH-CAM put it 98% and 89% of the way up their gaps, and differ by 9% of the gap. These results aren't independent: the hybrids start from r²SCAN's structures and spins, or from each other's, and try no other charge, and r²SCAN takes HSE06's band edges.", "formation_energy_from_the_elements_in_mid_gap": {"about": "The guest comes from its element at 0 K, and any atom that it replaces returns to its own, so no compound limits their chemical potentials. The Fermi level is in the middle of HSE06's gap, and each method has its own lowest charge there. The elements have r²SCAN's structures and magnetic orders in each method, but for weak moments and moves worth under 0.05 eV, and any change that r²SCAN found in a larger supercell is added in each. Unless it's noted otherwise, the r²SCAN and rev-vdW-DF2 values are VASP's, shifted by our DFT code's difference from it on single points in r²SCAN. The HSE06 value comes from the same code and supercells as its levels, with no dispersion forces. The rev-vdW-DF2 value comes from single points in VASP on r²SCAN's structures and spins, at each charge within 0.5 eV of the lowest in r²SCAN. HSE06's and rev-vdW-DF2's formation energies haven't been checked against measurements. HSE06's value rests on elemental Pt, and a hybrid is poorly suited to a metal with partly filled d bands.", "r²SCAN": {"program": "VASP, shifted towards our DFT code", "charge": 0, "energy_eV": 3.15}, "HSE06": {"program": "our DFT code", "charge": 0, "energy_eV": 3.02, "by_charge_with_fermi_level_at_valence_band_top_eV": {"+2": -0.61, "0": 3.02, "−1": 6.79, "−2": 10.62, "−4": 21.91}}, "rev-vdW-DF2": {"program": "VASP, shifted towards our DFT code", "charge": 0, "energy_eV": 3.04}, "agreement": {"on_the_sign": "they agree", "spread_eV": 0.13, "spread_as_percent_of_the_mean_size": 4}}, "explaining_quantities": {"about": "These are for the first supercell, and the charges that came out stable, except those whose energy is only an estimate. Each functional relaxes from the last one's structure, and stops once it's predicted to gain under 8 meV more (16 in r²SCAN, after its first step), so distances may be a few hundredths of an Å off its own minimum, or still the last one's. One k-point can split bonds that should be equal, by as much as 6% for a soft centre in a narrow gap, and so a splitting of that size doesn't show a real distortion. A guest's move off its site may be false too. Orbitals are Kohn–Sham ones at the supercell's one k-point, which misses the band edges, and count from that functional's own valence-band top with no correction for the cell's charge, so they aren't transition levels. The nearest atoms needn't all be bonded.", "host_band_edges_on_r²SCAN's_structure_with_the_mean_potentials_aligned": {"r²SCAN": {"valence_band_top_eV": 0.0, "conduction_band_bottom_eV": 4.94}, "HSE06": {"valence_band_top_eV": -0.61, "conduction_band_bottom_eV": 5.17}}, "host_static_permittivity_in_r²SCAN_principal_values": [5.0, 5.1, 8.9], "r²SCAN": {"moments_and_shares": "within VASP's atomic spheres", "by_charge": {"+2": {"nearest_atoms_Å": {"N": [2.07, 2.1, 2.1, 2.13]}, "largest_move_of_a_host_atom_Å": 0.69, "the_cell's_moment_μB": 0, "highest_filled_orbital": {"eV": 0.09, "percent_on_the_guest": 49}, "lowest_empty_orbital": {"eV": 2.23, "percent_on_the_guest": 58}}, "0": {"nearest_atoms_Å": {"C": [2.04, 2.23], "N": [2.07, 2.08]}, "largest_move_of_a_host_atom_Å": 0.39, "the_cell's_moment_μB": 0, "highest_filled_orbital": {"eV": 0.92, "percent_on_the_guest": 73}, "lowest_empty_orbital": {"eV": 3.84, "percent_on_the_guest": 32}}, "-2": {"nearest_atoms_Å": {"C": [2.02, 2.03, 2.07], "N": [2.36]}, "largest_move_of_a_host_atom_Å": 0.54, "the_cell's_moment_μB": 0, "highest_filled_orbital": {"eV": 1.92, "percent_on_the_guest": 32}, "lowest_empty_orbital": {"eV": 4.55, "percent_on_the_guest": 42}}, "-3": {"nearest_atoms_Å": {"C": [2.0, 2.07, 2.11], "N": [2.8]}, "largest_move_of_a_host_atom_Å": 0.45, "the_cell's_moment_μB": 1, "moment_on_the_guest_μB": 0.2, "highest_filled_orbital": {"eV": 3.22, "percent_on_the_guest": 32}, "lowest_empty_orbital": {"eV": 3.93, "percent_on_the_guest": 34}}}}, "HSE06": {"moments_and_shares": "Hirshfeld's and Voronoi's, in our DFT code", "by_charge": {"+2": {"nearest_atoms_Å": {"N": [2.07, 2.08, 2.09, 2.12]}, "largest_move_of_a_host_atom_Å": 0.69, "the_cell's_moment_μB": 0, "highest_filled_orbital": {"eV": 0.08, "percent_on_the_guest": 35}, "lowest_empty_orbital": {"eV": 3.44, "percent_on_the_guest": 40}}, "0": {"nearest_atoms_Å": {"C": [2.04, 2.26], "N": [2.05, 2.07]}, "largest_move_of_a_host_atom_Å": 0.38, "the_cell's_moment_μB": 0, "highest_filled_orbital": {"eV": 0.88, "percent_on_the_guest": 57}, "lowest_empty_orbital": {"eV": 4.91, "percent_on_the_guest": 17}}, "-1": {"nearest_atoms_Å": {"C": [1.93, 1.94], "N": [2.19, 2.25]}, "largest_move_of_a_host_atom_Å": 0.52, "the_cell's_moment_μB": 1, "moment_on_the_guest_μB": 0.12, "highest_filled_orbital": {"eV": 2.22, "percent_on_the_guest": 15}, "lowest_empty_orbital": {"eV": 3.59, "percent_on_the_guest": 14}}, "-2": {"nearest_atoms_Å": {"C": [2.01, 2.01, 2.07], "N": [2.3, 2.45]}, "largest_move_of_a_host_atom_Å": 0.56, "the_cell's_moment_μB": 0, "highest_filled_orbital": {"eV": 2.14, "percent_on_the_guest": 14}, "lowest_empty_orbital": {"eV": 5.62, "percent_on_the_guest": 20}}, "-4": {"nearest_atoms_Å": {"C": [1.88, 1.89], "N": [2.35, 2.37]}, "largest_move_of_a_host_atom_Å": 1.11, "the_cell's_moment_μB": 0, "highest_filled_orbital": {"eV": 2.38, "percent_on_the_guest": 17}, "lowest_empty_orbital": {"eV": 5.65, "percent_on_the_guest": 1}}}}, "DD-RSH-CAM": {"moments_and_shares": "Hirshfeld's and Voronoi's, in our DFT code", "by_charge": {"+3": {"nearest_atoms_Å": {"N": [2.06, 2.06, 2.07, 2.15, 2.28]}, "largest_move_of_a_host_atom_Å": 0.67, "the_cell's_moment_μB": 1, "moment_on_the_guest_μB": 0.55, "highest_filled_orbital": {"eV": -0.14, "percent_on_the_guest": 0}, "lowest_empty_orbital": {"eV": 3.13, "percent_on_the_guest": 48}}, "+2": {"nearest_atoms_Å": {"N": [2.06, 2.08, 2.08, 2.14]}, "largest_move_of_a_host_atom_Å": 0.63, "the_cell's_moment_μB": 0, "highest_filled_orbital": {"eV": -0.01, "percent_on_the_guest": 28}, "lowest_empty_orbital": {"eV": 5.26, "percent_on_the_guest": 41}}, "+1": {"nearest_atoms_Å": {"N": [2.14, 2.23, 2.44, 2.45, 2.64], "C": [2.58]}, "largest_move_of_a_host_atom_Å": 0.39, "the_cell's_moment_μB": 1, "moment_on_the_guest_μB": 0.75, "highest_filled_orbital": {"eV": 1.18, "percent_on_the_guest": 44}, "lowest_empty_orbital": {"eV": 6.02, "percent_on_the_guest": 58}}, "0": {"nearest_atoms_Å": {"C": [2.02, 2.41], "N": [2.03, 2.1]}, "largest_move_of_a_host_atom_Å": 0.33, "the_cell's_moment_μB": 0, "highest_filled_orbital": {"eV": 1.18, "percent_on_the_guest": 55}, "lowest_empty_orbital": {"eV": 7.01, "percent_on_the_guest": 16}}, "-1": {"nearest_atoms_Å": {"C": [1.93, 1.94], "N": [2.2, 2.23]}, "largest_move_of_a_host_atom_Å": 0.49, "the_cell's_moment_μB": 1, "moment_on_the_guest_μB": 0.08, "highest_filled_orbital": {"eV": 2.54, "percent_on_the_guest": 15}, "lowest_empty_orbital": {"eV": 5.35, "percent_on_the_guest": 14}}, "-2": {"nearest_atoms_Å": {"C": [2.0, 2.0, 2.06], "N": [2.28, 2.42]}, "largest_move_of_a_host_atom_Å": 0.57, "the_cell's_moment_μB": 0, "highest_filled_orbital": {"eV": 2.49, "percent_on_the_guest": 14}, "lowest_empty_orbital": {"eV": 7.29, "percent_on_the_guest": 18}}, "-3": {"nearest_atoms_Å": {"C": [1.97, 2.06, 2.08], "N": [2.77]}, "largest_move_of_a_host_atom_Å": 0.44, "the_cell's_moment_μB": 1, "moment_on_the_guest_μB": 0.17, "highest_filled_orbital": {"eV": 3.47, "percent_on_the_guest": 15}, "lowest_empty_orbital": {"eV": 6.3, "percent_on_the_guest": 17}}, "-4": {"nearest_atoms_Å": {"C": [1.87, 1.88], "N": [2.31, 2.34]}, "largest_move_of_a_host_atom_Å": 1.1, "the_cell's_moment_μB": 0, "highest_filled_orbital": {"eV": 2.73, "percent_on_the_guest": 16}, "lowest_empty_orbital": {"eV": 7.33, "percent_on_the_guest": 2}}}}}, "structure": {"host": {"relaxed_in": "r²SCAN", "relaxed_by": "our DFT code", "cell": {"a": 5.467, "b": 13.926, "c": 4.85}, "sites": [["Si", "8b", 0.097, 0.2023, 0], ["C", "4a", 0, 0, 0.0491], ["N", "8b", 0.0282, 0.0856, 0.0553], ["N", "8b", 0.1257, 0.228, 0.6543]], "starting_structure": "a calculated one from the Materials Project"}, "defect_in_r²SCAN": {"supercell_vectors_Å": [[10.935, 0.0, 0.0], [5.467, -6.963, -7.274], [5.467, 6.963, -7.274]], "the_16_nearest_atoms_from_the_guest_by_charge_Å": {"+2": [["N", -0.15, 0.15, -2.06], ["N", -0.14, 0.21, 2.08], ["N", -2.1, 0.04, 0.08], ["N", 2.13, 0.17, 0.03], ["C", -0.08, -1.06, -2.38], ["C", 2.39, -1.05, 0.03], ["C", -0.08, -0.99, 2.45], ["N", -0.95, 2.42, 0.68], ["C", -2.67, -1.08, 0.1], ["Si", -2.36, 1.8, -0.12], ["Si", -0.71, 1.89, 2.31], ["Si", -0.7, 1.78, -2.53], ["Si", 0.34, 3.27, -0.13], ["N", 0.48, 2.8, -1.79], ["N", 1.82, 2.8, 0.65], ["N", 2.59, -2.23, 0.08]], "0": [["C", 1.42, -1.13, 0.94], ["N", 1.69, 0.1, 1.18], ["N", -1.57, 0.1, -1.36], ["C", -1.23, -1.1, -1.49], ["Si", 2.04, 1.74, 0.73], ["N", -0.55, 2.73, -0.97], ["Si", -1.79, 1.78, -1.71], ["N", 1.66, -2.33, 1.11], ["N", -1.27, -2.28, -1.78], ["N", 2.21, 2.13, -0.95], ["N", 0.83, 2.75, 1.47], ["N", -1.92, 2.16, 1.47], ["Si", -0.69, 3.11, 0.72], ["Si", 0.98, 3.09, -1.71], ["N", -1.41, 0.15, 3.41], ["C", -1.23, -1.05, 3.39]], "-2": [["C", 0.29, 0.55, -1.92], ["C", 0.25, 0.52, 1.94], ["C", -2.01, 0.49, 0.03], ["N", 0.52, -0.7, -2.19], ["N", 0.49, -0.7, 2.38], ["N", -2.73, -0.58, 0.03], ["N", -2.37, 1.73, 0.06], ["N", 2.92, -0.74, 0.1], ["N", 0.25, 1.63, -2.57], ["N", 0.2, 1.63, 2.58], ["N", 1.13, -2.84, 0.56], ["C", 3.17, 0.44, 0.04], ["Si", 0.91, -2.28, 2.2], ["Si", 2.6, -2.39, -0.2], ["Si", 0.92, -2.26, -2.59], ["Si", -2.86, -2.21, -0.2]], "-3": [["C", 1.96, 0.41, 0.05], ["C", -0.36, 0.37, -2.0], ["C", -0.36, 0.34, 2.05], ["N", 2.72, -0.65, 0.07], ["N", -0.81, -0.72, -2.58], ["N", -0.69, -0.79, 2.65], ["N", 2.37, 1.64, 0.08], ["N", -0.35, 1.55, -2.53], ["N", -0.31, 1.51, 2.63], ["N", -2.96, -0.81, 0.08], ["N", -1.2, -2.89, 0.6], ["C", -3.2, 0.37, 0.05], ["Si", -1.0, -2.37, 2.26], ["Si", 2.79, -2.27, -0.17], ["Si", 1.75, 3.15, -0.18], ["N", 0.22, 3.57, 0.57]]}}}, "notes": {"on all the methods": ["Charges from +4 to −4 were calculated, in a supercell of 84 atoms whose images lie 10.9 Å apart. There, at one mean-value k-point, away from Γ, VASP relaxed 273 defect structures with PBEsol, and then, with r²SCAN, the best at each charge that the defect held. A relaxation stops, often at its first step in the second functional, once it is predicted to gain under 4 meV more in the first or 8 meV in the second (16 after its first step), and that gain is counted. One that runs out of steps may have up to 50 meV left. The size correction (after Kumagai and Oba) uses a static permittivity of 5.0 to 8.9 by axis. Of the structures in PBEsol, 192 began from random places, at charges of +3, +2, +1, 0, −1, −2, −3 and −4, and eleven of these came to no usable end. An earlier best structure at each such charge was also relaxed further in PBEsol, towards a tolerance of 0.2 meV. Where PBEsol left other forms near the best there, the lowest few were relaxed in r²SCAN too. Last, 15 in PBEsol began from the best structure of a nearby charge. That stage, with its finds carried to nearby charges, lowered the first supercell's own state by 0.15 eV at −1 and 0.36 eV at −4. Since the first supercell's size can decide between close structures, two more of them, at a charge of −4, were relaxed in r²SCAN in a larger one too. For the charge −4 such a structure lies 0.25 eV (4% of HSE06's gap) below the earlier choice there, and 0.35 eV above it in the first supercell. It takes that one's place in both cells. A structure that was replaced didn't go on to the hybrids, in which it could be the lower.", "Only its likeliest places and some random ones were calculated, so a lower one may have been missed.", "A guest that takes a host atom's site, and leaves that atom between the others, can count as this defect too, but the search often misses such forms. The values aren't compared with those of the two as separate defects, which may cost less.", "Only the nearest neighbours are listed, so longer bonds may be left out.", "Every value leaves out spin–orbit coupling, which in r²SCAN hardly changes the host's gap. It is strong in the 5d shell of Pt, so any level or spin that involves that shell is less sure.", "The host was relaxed with its symmetry kept. On a coarser k-mesh that both codes took, VASP's gap with the supercell's PAW files differs from our DFT code's in HSE06 by +0.001 eV (+0.0%), and in DD-RSH-CAM by +0.026 eV (+0.4%).", "DD-RSH-CAM's share of exact exchange comes from the electronic permittivity in r²SCAN, and wasn't made self-consistent. Fitted to the screening in the random-phase approximation on r²SCAN's bands, its inverse range is 1.31 Å⁻¹.", "The search can still miss a lower structure. In 91 settled defects of a random sample, twelve further random starting structures at each charge that they held lowered the least energy at some Fermi level by over 0.1 eV in 11, in r²SCAN's first supercell. The median of those falls was 0.4 eV (17% of the gap), and the largest 1.9 eV. Counting unstable charges too, 27 of 424 states fell by over 0.1 eV. This record's search had one more round than was tested there, and how often that still misses a structure wasn't measured.", "At a charge of −1 and −4, the search's last stage replaced its earlier state, for a gain of under 0.5 eV. That earlier state could still be the lower in a larger supercell or a hybrid.", "To scale any error here, 0.1 eV is 1.7% of this crystal's gap in HSE06. The tests and other runs of ours that the methods' notes cite mostly used earlier builds of the programs."], "on r²SCAN": ["Aligned by the mean electrostatic potential, HSE06's valence-band top lies 0.61 eV below r²SCAN's, and its conduction-band bottom 0.23 eV above r²SCAN's, whose gap is 4.94 eV with the supercell's settings. Unless it is said below, a deep level stays put while those edges move, so its depth changes by that edge's shift.", "With r²SCAN, VASP also relaxed the states that are stable or nearly so in a larger supercell, of 168 atoms whose images lie 13.9 Å apart, and corrected them likewise. That changed their energies by −0.07 eV at +2, −0.02 eV at +1, +0.01 eV at 0, −0.01 eV at −1, −0.01 eV at −2, −0.06 eV at −3 and −0.30 eV at −4. The results include those changes, while the structures and the relaxation that follows a capture are the first cell's. Any other charge takes the change of the nearest one that was repeated, or of that one's earlier structure where the larger cell chose another. Counting from the valence-band top, and with the structures that the larger cell chose, the first cell alone gave (+2/0) at 1.71 eV; (0/−2) at 3.63 eV; (−2/−3) at 5.72 eV.", "The level (+2/0) takes more than one electron at once (negative U), and there the charge +1 lies 0.10 eV higher. The level (0/−2) takes more than one electron at once, but there the charge −1 lies 0.02 eV higher, so near that a negative U isn't shown.", "At a charge of +2, it has 4 N at 2.07 to 2.13 Å. At a charge of 0, it has 2 C at 2.04 to 2.23 Å, 2 N at 2.07 Å and 1 Si at 2.78 Å. At a charge of −2, it has 3 C at 2.02 to 2.07 Å and 1 N at 2.36 Å. At a charge of −3, with one unpaired electron and 85% of the atoms' spin on one Pt, two C and two N, it has 3 C at 2.00 to 2.11 Å.", "At a charge of −4 it or the atoms near it can rearrange, but the best such structure that was found misses being stable by 0.02 eV where it comes nearest: it has 2 C at 1.90 Å, and 2 C atoms have moved 0.9 to 1.1 Å off their sites.", "At a charge of −2 the defect can capture a hole from the valence-band top, which frees 3.59 eV. The atoms then move, by 18.5 amu^½ Å in mass-weighted distance, and give 0.82 eV to phonons, so the emission peaks at 2.77 eV. Of that relaxation, 0.23 eV is the correction for the cell's size, mostly for the ions' polarisation beyond it. The motion and its forces are only those within the cell. Any error in HSE06's gap passes into these energies. So this capture's relaxation may include a step from one well to another, which one pair of parabolas doesn't describe, and no phonon energy, Huang–Rhys factor, barrier or width is given. This capture is at the level (−1/−2), 3.59 eV above the valence-band top and 2.18 eV below the conduction-band bottom. That isn't among the levels above, since the state at a charge of −1 misses being stable by 0.02 eV where it comes nearest. In that state, with one unpaired electron and 84% of the atoms' spin on four N and one Pt, it has 2 C at 1.94 Å and 2 N at 2.23 to 2.30 Å. This isn't the light of a transition within Pt's own d or f shells, which wasn't calculated. The hole is taken from its band's edge, though by this method it first traps itself in this crystal, by 0.30 eV, which would lower the zero-phonon line by as much. In our tests of an earlier version of this method in GaN, emission peaks were 0.15 to 0.9 eV too low, or 4 to 26% of its gap.", "Where Pt has a partly filled d or f shell, its levels are less sure, since r²SCAN misplaces such a shell. That near the conduction-band bottom, and at so high a charge, (−2/−3) may not lie in the gap at all, given the error of the correction for the cell's size.", "With the Fermi level at the valence-band top, the formation energy is 2.26 eV at a charge of +4. By these runs that charge is never stable, and in a larger cell the defect may not keep it.", "With the Fermi level less than 0.17 eV above the valence-band top, or less than 0.58 eV below the conduction-band bottom, its energy is below zero, so it would form until it had pushed the Fermi level back.", "The size correction reaches 3.5 eV in the first supercell, so the energy at a charge of +3, +2, −3 and −4 is less sure. The level (−2/−3) lies inside r²SCAN's own conduction band, and would leave the gap if it moved with that edge to HSE06's. By this method, the last electron at a charge of −3 is bound hardly more deeply, if at all, than one that traps itself in the perfect crystal, which gains 1.38 eV with its self-interaction avoided. So it may belong or pass to the host, and that charge may not be stable. HSE06 often makes so wide a gap too narrow, by a few tenths of an eV or, in the widest, by over 2 eV, so levels may lie further from one edge or both than is given, and one just inside the true gap may be missed. The edges' error also passes into the formation energies of charged states, and of those with a shallow or localised carrier.", "The search was cut short on the side of more negative charges, so one that isn't counted may be stable near the conduction band.", "The chemical potentials rest on energies at 0 K in r²SCAN, by our DFT code, of the elements, the host and any competing phases, each relaxed within its symmetry and searched for lower magnetic states in small cells. Those phases were picked from lists of known and predicted crystals by earlier calculations and learned potentials' estimates, so one may have been missed. Unmeasured cells that seem to be only the host with a little of the guest weren't counted."], "on HSE06": ["Our DFT code then relaxed the perfect cell and nine of the defect's structures in HSE06, on the same lattice. The perfect cell's atoms moved by up to 0.01 Å, which gained 0.07 eV, and the defect's structures were given the same moves beforehand. The valence-band top and the gap of 5.78 eV are HSE06's by our DFT code for the crystal's own cell, whose atoms were relaxed likewise, but on a k-mesh and with its symmetry kept. That widened the gap by 0.01 eV.", "At each structure's end our DFT code searched for a lower electronic state, with the net spin free. The atoms were held in that search, so it can miss a state that is lower only once they have moved. For the states that count it found none more than 0.03 eV lower.", "With r²SCAN, VASP also relaxed the states that are stable or nearly so in a larger supercell, of 168 atoms whose images lie 13.9 Å apart, and corrected them likewise. That changed their energies by −0.07 eV at +2, −0.02 eV at +1, +0.01 eV at 0, −0.01 eV at −1, −0.01 eV at −2, −0.06 eV at −3 and −0.30 eV at −4. HSE06 wasn't run in that cell, and its energies at those charges are given the same changes. Any other charge takes the change of the nearest one that was repeated, or of that one's earlier structure where the larger cell chose another.", "As the Fermi level rises through the gap, the defect's charge goes from +2 to 0, then −1, then −2, then −4. (+2/0) lies 1.82 eV above the valence-band top and 3.97 eV below the conduction-band bottom. It takes more than one electron at once, but there the charge +1 lies 0.09 eV higher, so near that a negative U isn't shown. (0/−1) lies 3.77 eV above the valence-band top and 2.01 eV below the conduction-band bottom. (−1/−2) lies 3.83 eV above the valence-band top and 1.95 eV below the conduction-band bottom. (−2/−4) lies 5.64 eV above the valence-band top and 0.14 eV below the conduction-band bottom. It takes more than one electron at once, but there the charge −3 lies 0.04 eV higher, so near that a negative U isn't shown.", "Counting from the valence-band top, the study from r²SCAN's energies, in HSE06's gap of 5.77 eV on r²SCAN's structure, has (+2/0) at 1.75 eV; (0/−2) at 3.62 eV; (−2/−3) at 5.67 eV.", "At a charge of +2, it has 4 N at 2.07 to 2.12 Å. At a charge of 0, it has 2 C at 2.04 to 2.26 Å, 2 N at 2.06 Å and 1 Si at 2.76 Å. At a charge of −1, with one unpaired electron and 86% of the atoms' spin on four N, one Pt and two C, it has 2 C at 1.93 Å and 2 N at 2.19 to 2.25 Å. At a charge of −2, it has 3 C at 2.01 to 2.07 Å and 1 N at 2.30 Å. At a charge of −4, it has 2 C at 1.89 Å, and 2 C atoms have moved 0.9 to 1.1 Å off their sites.", "The defect's own relaxation in HSE06 gained 0.33 eV at +4, 0.04 eV at +3, 0.03 eV at +2, 0.04 eV at +1, 0.03 eV at 0, 0.04 eV at −1, 0.06 eV at −2, 0.02 eV at −3 and 0.04 eV at −4.", "At a charge of −1 the defect can capture a hole from the valence-band top, which frees 3.77 eV. The atoms then move, by 6.1 amu^½ Å in mass-weighted distance, and give 1.63 eV to phonons, so the emission peaks at 2.14 eV. Of that relaxation, 0.26 eV is the correction for the cell's size, mostly for the ions' polarisation beyond it. The motion and its forces are only those within the cell. By the forces that set off that motion, the phonons' mean energy is 86 meV. That makes the band 0.88 eV wide at half its height in the cold, and 0.91 eV at 300 K. The two states' parabolas cross 0.71 eV up, which is the classical barrier to capture without light. Any error in HSE06's gap passes into these energies. Stiff modes rule the phonons' mean energy, and far softer ones the atoms' motion, so that Huang–Rhys factor can't be trusted. This isn't the light of a transition within Pt's own d or f shells, which wasn't calculated. This hybrid's light, as it's calculated here, wasn't checked against measurement.", "Where Pt has a partly filled d or f shell, its levels are less sure, since its starting structures and spins come from semilocal functionals, and a hybrid too can misplace such a shell. That near the conduction-band bottom, and at so high a charge, (−2/−4) may not lie in the gap at all, given the error of the correction for the cell's size. The search stops at a charge of −4, though the defect may have room for more electrons. So a level may be missing where the Fermi level is high.", "The charge −1 is stable by only 0.03 eV, which is within this method's error, so it may not be stable at all. In the study in r²SCAN, the last electron at a charge of −4 is bound hardly more deeply, if at all, than one that traps itself in the perfect crystal, which gains 1.38 eV with its self-interaction avoided. So it may belong or pass to the host, and that charge may not be stable. HSE06 often makes so wide a gap too narrow, by a few tenths of an eV or, in the widest, by over 2 eV, so levels may lie further from one edge or both than is given, and one just inside the true gap may be missed."], "on DD-RSH-CAM": ["Our DFT code then relaxed the perfect cell and nine of the defect's structures in DD-RSH-CAM, on the same lattice. The perfect cell's atoms moved by up to 0.05 Å, which gained 0.36 eV, and the defect's structures were given the same moves beforehand. The valence-band top and the gap of 7.46 eV are DD-RSH-CAM's by our DFT code for the crystal's own cell, whose atoms were relaxed likewise, but on a k-mesh and with its symmetry kept. That widened the gap by 0.04 eV. DD-RSH-CAM's share of exact exchange falls from 100% at short range to 30% at long range, which is the inverse of the crystal's electronic permittivity, and is half way between at 0.4 Å.", "At each structure's end our DFT code searched for a lower electronic state, with the net spin free. The atoms were held in that search, so it can miss a state that is lower only once they have moved. For the states that count it found none more than 0.03 eV lower.", "With r²SCAN, VASP also relaxed the states that are stable or nearly so in a larger supercell, of 168 atoms whose images lie 13.9 Å apart, and corrected them likewise. That changed their energies by −0.07 eV at +2, −0.02 eV at +1, +0.01 eV at 0, −0.01 eV at −1, −0.01 eV at −2, −0.06 eV at −3 and −0.30 eV at −4. DD-RSH-CAM wasn't run in that cell, and its energies at those charges are given the same changes. Any other charge takes the change of the nearest one that was repeated, or of that one's earlier structure where the larger cell chose another.", "As the Fermi level rises through the gap, the defect's charge goes from +3 to +2, then +1, then 0, then −1, then −2, then −3, then −4. (+3/+2) lies 0.18 eV above the valence-band top and 7.28 eV below the conduction-band bottom. (+2/+1) lies 2.58 eV above the valence-band top and 4.88 eV below the conduction-band bottom. (+1/0) lies 2.89 eV above the valence-band top and 4.57 eV below the conduction-band bottom. (0/−1) lies 4.94 eV above the valence-band top and 2.51 eV below the conduction-band bottom. (−1/−2) lies 5.09 eV above the valence-band top and 2.37 eV below the conduction-band bottom. (−2/−3) lies 6.65 eV above the valence-band top and 0.81 eV below the conduction-band bottom. (−3/−4) lies 6.75 eV above the valence-band top and 0.70 eV below the conduction-band bottom.", "Counting from the valence-band top, the study from r²SCAN's energies, in HSE06's gap of 5.8 eV, has (+2/0) at 1.75 eV; (0/−2) at 3.62 eV; (−2/−3) at 5.67 eV. That puts (+2/0) 4.03 eV, (0/−2) 2.16 eV and (−2/−3) 0.10 eV below HSE06's conduction-band bottom.", "At a charge of +3, with one unpaired electron and 82% of the atoms' spin on one Pt and one N, it has 5 N at 2.06 to 2.28 Å. At a charge of +2, it has 4 N at 2.06 to 2.14 Å. At a charge of +1, with one unpaired electron and 75% of the atoms' spin on one Pt, it has 4 N at 2.14 to 2.45 Å and 1 C at 2.58 Å. At a charge of 0, it has 2 C at 2.02 to 2.41 Å, 2 N at 2.03 to 2.10 Å and 1 Si at 2.67 Å. At a charge of −1, with one unpaired electron and 87% of the atoms' spin on four N, two C and one Pt, it has 2 C at 1.93 Å and 2 N at 2.20 to 2.23 Å.", "The defect's own relaxation in DD-RSH-CAM gained 0.96 eV at +4, 0.17 eV at +3, 0.15 eV at +2, 0.19 eV at +1, 0.17 eV at 0, 0.11 eV at −1, 0.17 eV at −2, 0.10 eV at −3 and 0.20 eV at −4.", "At a charge of +1 the defect can capture an electron from the conduction-band bottom, which frees 4.57 eV. The atoms then move, by 19.6 amu^½ Å in mass-weighted distance, and give 2.14 eV to phonons, so the emission peaks at 2.43 eV. Of that relaxation, 0.27 eV is the correction for the cell's size, mostly for the ions' polarisation beyond it. The motion and its forces are only those within the cell. Any error in DD-RSH-CAM's gap passes into these energies. So this capture's relaxation probably includes a step from one well to another, which one pair of parabolas doesn't describe, and no phonon energy, Huang–Rhys factor, barrier or width is given. This isn't the light of a transition within Pt's own d or f shells, which wasn't calculated. This hybrid's light, as it's calculated here, wasn't checked against measurement.", "Where Pt has a partly filled d or f shell, its levels are less sure, since its starting structures and spins come from semilocal functionals, and a hybrid too can misplace such a shell. That near the valence-band top, and at so high a charge, (+3/+2) may not lie in the gap at all, given the error of the correction for the cell's size. The search stops at a charge of −4, though the defect may have room for more electrons. So a level may be missing where the Fermi level is high.", "The charges −1 and −3 are stable by 0.07 eV at most, which is within this method's error, so they may not all be stable. In the study in r²SCAN, the last hole at a charge of +3 is bound hardly more deeply, if at all, than one that traps itself in the perfect crystal, which gains 0.30 eV with its self-interaction avoided. So it may belong or pass to the host, and that charge may not be stable. In the study in r²SCAN, the last electron at a charge of −3 and −4 is bound hardly more deeply, if at all, than one that traps itself in the perfect crystal, which gains 1.38 eV with its self-interaction avoided. So it may belong or pass to the host, and those charges may not be stable."]}, "run_times": ["HSE06 single point, with a search for lower states, in our DFT code, 2 runs (84 to 85 atoms): 163 to 262 s each on 8 vCPUs (AMD EPYC, Intel Xeon).", "HSE06 relaxation, with a search for lower states, in our DFT code, 11 runs (84 to 85 atoms): 236 to 1,819 s each on 8 vCPUs (AMD EPYC, Intel Xeon).", "HSE06 band edges of the host in our DFT code (14 atoms): 15 s on 16 vCPUs (AMD EPYC).", "HSE06 relaxation of the host's own cell in our DFT code (14 atoms): 46 s on 8 vCPUs (Intel Xeon).", "HSE06 band edges of the host in our DFT code (14 atoms): 40 s on 8 vCPUs (AMD EPYC).", "DD-RSH-CAM single point, with a search for lower states, in our DFT code, 2 runs (84 to 85 atoms): 224 to 283 s each on 8 vCPUs (AMD EPYC, Intel Xeon).", "DD-RSH-CAM relaxation, with a search for lower states, in our DFT code, 11 runs (84 to 85 atoms): 471 to 4,351 s each on 8 vCPUs (AMD EPYC, Intel Xeon).", "DD-RSH-CAM band edges of the host in our DFT code (14 atoms): 22 s on 16 vCPUs (AMD EPYC).", "DD-RSH-CAM relaxation of the host's own cell in our DFT code (14 atoms): 86 s on 8 vCPUs (AMD EPYC).", "DD-RSH-CAM band edges of the host in our DFT code (14 atoms): 120 s on 8 vCPUs (Intel Xeon).", "HSE06 single point of a reference in our DFT code (1 atoms): 16 s on 8 vCPUs (AMD EPYC).", "r²SCAN single point, with a search for lower states, in our DFT code, 5 runs (84 to 85 atoms): 44 to 186 s each on 8 vCPUs (AMD EPYC, Intel Xeon).", "r²SCAN single point of a reference in our DFT code (1 atoms): 3 s on 8 vCPUs (AMD EPYC).", "G₀W₀ of the host in our DFT code (14 atoms): 13 s on 16 vCPUs (AMD EPYC).", "G₀W₀ of a doped supercell in our DFT code, 3 runs (85 atoms): 53 to 70 s each on 16 vCPUs (AMD EPYC, Intel Xeon)."]}